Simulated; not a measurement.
{"formula": "GeO2", "space_group": "P3_121", "property": "surface energy and band edges", "of": {"face": "(0 0 0 1)", "termination": "O, with Ge at 0.51 Å beneath it as cut"}, "method": {"name": "r²SCAN on a slab", "program": "dft"}, "notes": ["The cut breaks 9.3 Ge–O (1.75 Å) bonds per nm², for the two new faces together.", "The slab is bare and stoichiometric. A learned potential (PET-OMat) chose its cut and starting positions, from which r²SCAN relaxed it, with its middle held.", "The remaining notes are on the crystal's structure and ground state.", "A real form can lie above another if it is made at high pressure or temperature. DFT can also misrank two forms, as r²SCAN puts rutile above anatase, and hcp Co above bcc.", "The gap in r²SCAN is typically 20 to 30% too narrow, by our tests."], "caution": "Some of these results are doubtful; see the notes after them.", "values": {"surface_energy_J_per_m2": null, "ionisation_energy_eV": null, "electron_affinity_eV": null}, "structure": {"cell": {"a": 4.988, "c": 5.675}, "sites": [["Ge", "3a", 0.451, 0, "1/3"], ["O", "6c", 0.093, 0.6968, 0.4232]], "relaxed_in": "r²SCAN", "starting_structure": "a measured one from the Crystallography Open Database", "slab": {"atoms": 27, "thickness_A": 17.0, "surface_cell": {"a": 4.99, "b": 4.99, "gamma": 120.0}}}, "ground_state": {"method": "r²SCAN", "program": "dft", "energy_above_hull_meV_per_atom": 58, "magnetic_order": "none"}, "notes_on_the_results": {"notes": ["More than 3.5 Å below the face, neighbouring atoms move 0.5 Å against each other as the slab relaxes, so it may no longer be a piece of this crystal. So its figures are unreliable, and none is given as a value.", "The remaining notes are on the crystal's structure and ground state.", "The crystal lies 58 meV per atom above another structure of this formula, one from the Materials Project in space group P4_2/mnm."], "on_the_method": {"known_error": "None applies, since it gives no value."}}, "run_times": {"this_property": ["The learned potential PET-OMat, first guess at the structure, which DFT may not use (9 atoms): 16 s on 4 vCPUs (AMD EPYC).", "The learned potential PET-OMat, screening and relaxations of candidate slabs, 3 runs (at most 128 atoms): from 1.7 min (1 face) to 7.0 min (13 faces) on 16 vCPUs, summing to 11 min.", "r²SCAN relaxation in a fixed cell, 6 runs (cell with vacuum): from 20 s (27 atoms, 16 k-points, 4 steps) to 4.4 min (54 atoms, 8 k-points, 11 steps) on 16 vCPUs (AMD EPYC), summing to 11 min.", "r²SCAN single point, 9 runs: from 5 s (9 atoms, 5×5×5 k-mesh) to 56 s (27 atoms, 15 k-points, cell with vacuum) on 4 vCPUs, summing to 5.1 min.", "r²SCAN single point, 3 runs (cell with vacuum): from 27 s (45 atoms, 15 k-points) to 45 s (54 atoms, 10 k-points) on 16 vCPUs (AMD EPYC), summing to 1.7 min.", "r²SCAN single point with band energies, 2 runs (45 atoms, cell with vacuum): 61 s (20 k-points, bands at 28 k-points) and 2.6 min (15 k-points, bands at 26 k-points) on 16 vCPUs (AMD EPYC).", "r²SCAN single point with band energies, 2 runs (9 atoms, bands at 1 k-point): 7 s (4×4×4 k-mesh) and 7 s (72 k-points) on 4 vCPUs (Intel Xeon).", "HSE06 single point with band energies (9 atoms, 4×4×4 k-mesh, bands at 2 k-points): 19 s on 16 vCPUs (Intel Xeon).", "HSE06 single point, 2 runs (27 atoms, 9 k-points, cell with vacuum): 2.0 to 2.7 min each on 16 vCPUs (AMD EPYC).", "Together these used 8.8 vCPU-hours.", "These runs were for 4 cuts of its faces together."]}}